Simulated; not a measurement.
{"step": "Al(CH3)* + H* → Al* + CH4*", "face": "Ru(10-15)", "about": "Part of a network of reactions for the thermal atomic layer deposition of Ru on itself. The slab was cut from the crystal at rev-vdW-DF2's lattice (a = 2.711, c = 4.276 Å), and is 7.2 Å thick, with its lowest 50% of atoms held. It has narrow (0001) terraces, between steps of both close-packed sorts. In rev-vdW-DF2's tests of this slab with Cl, CO and an adatom, a finer k-mesh than the energies' moved an energy of adsorption by up to 0.01 eV (0.6%), a wider cell (where the site was the same) by 0.01 eV (0.6%), and more held layers by 0.13 eV (7.0%), where the percentages are of those energies' mean size.", "method": "Plane-wave PAW DFT in our DFT code. rev-vdW-DF2 made the structures and vibrations, from starts that learned potentials proposed, and r²SCAN+rVV10, optB88-vdW and RPBE are single points on those structures. optB88-vdW is close kin to rev-vdW-DF2, so their agreement shows little, and RPBE has no dispersion, so it binds large fragments too weakly. A star marks what is adsorbed. Each fragment is alone in its cell on a clean face, where a film that grows is crowded and rough. Energies are electronic, with no zero-point energy unless they say so. The slab is Ru80, with its lowest 40 atoms held, in a cell of 1.35 nm² by 25 Å, with a dipole correction. Its k-mesh is 2×2 shifted for structures and 3×3 for energies, which are extrapolated from a Gaussian smearing of 0.2 eV. Each energy had a search for lower electronic states. rev-vdW-DF2's also tested for a magnet, and the other methods have spin only where it found one. Wavenumbers are with the slab held still, so by the reduced mass the stretch of a bond to one of its atoms is too low, by up to about half where that atom is much the lighter. Reactants and products are each at their lowest found, and apart, from runs that aren't among those timed here. Atoms count as bonded within 1.22 times the sum of their covalent radii plus 0.1 Å, and hollows of different stacking aren't told apart.", "search": "The learned potential PET-MAD began 18 scans and 40 guesses with the bonds half made, and refined the lowest, which it also tried at 24 other places. Another learned potential climbed from 32 copies of the lowest tops. DFT tried 3 of the lowest paths, and a lower one may exist. Moves between sites and conformers are taken to be faster than the step. One calculator jumped between all these structures, which is the likely cause of any warning on its trajectory's energy.", "known_errors": ["Against 15 barriers of small molecules on Ru, Rh, Ir and NiAl, derived from measurements (three are those of functionals that match molecular beams, one of them RPBE), the mean absolute error was 0.41 eV (46% of the mean size) in rev-vdW-DF2, 0.50 (55%) in r²SCAN+rVV10, 0.35 (39%) in optB88-vdW and 0.16 (18%) in RPBE. On average rev-vdW-DF2 put the 7 from the gas 0.56 eV (77%) too low, the 5 splittings on the surface 0.29 eV (31%) too low and the 3 recombinations 0.28 eV (22%) too high. In rev-vdW-DF2, 29 differences between them of over 0.2 eV (0.87 on average) were 58% off, and 86% had the right sign. So rev-vdW-DF2 missed our pass mark (0.2 eV and 25%, with differences under 50% off and 85% right in sign). RPBE met it. Trends between faces are barely tested. No measured case had a halogen, a precursor or a large ligand, or was on Mo or a silicide.", "In all 26 whole reactions that were checked against tabulated enthalpies (of metal halides, carbonyls and RuO₄), all four methods put the way from the gaseous precursor to the film too far uphill, by a mean 1.6 to 1.9 eV a molecule (47% to 57% of the mean size). Their spread doesn't show this error, and how it's shared among the steps is unknown.", "A random 162 steps were searched again on PET-MAD alone, about three times as hard and from another seed. In rev-vdW-DF2 its top was over 0.1 eV lower (about 14% of a typical barrier) in 24, and that much higher in 11. Only 10 of the lower ones were converged saddles that lead to the products, and those were at most 0.5 eV lower.", "As a test of the program alone, VASP made r²SCAN+rVV10 single points on the same structures for 1099 steps of smaller fragments without spin. Its barriers differed from our DFT code's by a mean 0.004 eV (0.6% of their mean size), and by at most 0.03."], "outcome": "The top is a saddle that was converged on DFT's forces, with a negative curvature along its mode. DFT relaxations from its two sides gave the structures before and after it. Those could stop at 0.05 eV/Å, so either may be a shelf and no true minimum.", "top_above_the_reactants_eV": {"rev-vdW-DF2": 1.35, "r²SCAN+rVV10": 1.42, "optB88-vdW": 1.4, "RPBE": 1.41, "range": "0.07 eV, 5% of their mean size (0.07 eV without RPBE)"}, "reaction_energy_eV": {"rev-vdW-DF2": 0.15, "r²SCAN+rVV10": 0.16, "optB88-vdW": 0.16, "RPBE": 0.25, "range": "0.10 eV, 56% of their mean size (0.01 eV without RPBE)", "signs": "agree"}, "rates": {"about": "By transition-state theory, at kT/h over the highest in free energy of the top and the two sides, with no tunnelling, diffusion or count of equivalent paths. Where two fragments meet, a constant is per site, and is to be multiplied by both coverages. The adsorbate's atoms vibrate harmonically on a rigid slab, with imaginary modes and those under 50 cm⁻¹ raised to that, which understates the entropy of what is loosely bound.", "°C": [200, 300, 400], "forward": {"rev-vdW-DF2_zero_point_change_to_the_top_eV": -0.04, "rev-vdW-DF2_prefactor_over_the_top_at_300_°C_per_s": "2.3e+12", "log10_rate_constant_per_s": {"rev-vdW-DF2": [-1.7, 0.8, 2.6], "r²SCAN+rVV10": [-2.5, 0.1, 2.0], "optB88-vdW": [-2.2, 0.4, 2.2], "RPBE": [-2.4, 0.2, 2.1], "range": [0.8, 0.7, 0.6], "range_without_RPBE": [0.8, 0.7, 0.6]}}, "backward": {"rev-vdW-DF2_zero_point_change_to_the_top_eV": -0.15, "rev-vdW-DF2_prefactor_over_the_top_at_300_°C_per_s": "1.0e+12", "log10_rate_constant_per_s": {"rev-vdW-DF2": [0.8, 2.8, 4.2], "r²SCAN+rVV10": [0.1, 2.2, 3.7], "optB88-vdW": [0.4, 2.4, 3.9], "RPBE": [1.2, 3.1, 4.5], "range": [1.1, 0.9, 0.8], "range_without_RPBE": [0.7, 0.6, 0.5]}}}, "in_rev-vdW-DF2": {"apart": {"Al(CH3)*": "Al to 5 Ru", "H*": "H to 2 Ru", "Al*": "Al to 5 Ru", "CH4*": "no bond to the slab"}, "along_the_path": {"before": {"eV_against_the_top_on_the_structures_mesh": -1.33, "parting_Al1–C2_Å": 1.98, "forming_C2–H6_Å": 3.5, "bonded": "Al to 5 Ru; H to 3 Ru"}, "top": {"eV_against_the_top_on_the_structures_mesh": 0.0, "parting_Al1–C2_Å": 2.15, "forming_C2–H6_Å": 1.52, "bonded": "Al to 5 Ru; H to 1 Ru"}, "after": {"eV_against_the_top_on_the_structures_mesh": -0.98, "parting_Al1–C2_Å": 3.38, "forming_C2–H6_Å": 1.1, "bonded": "Al to 5 Ru"}}, "at_the_top": {"bonds_to_the_slab_Å": {"Al1–Ru(s)": [2.57, 2.57, 2.64, 2.65, 2.72], "H6–Ru(s)": [1.95]}, "own_bonds_Å": {"Al1–C2": 2.15, "C2–H3": 1.1, "C2–H4": 1.1, "C2–H5": 1.1, "Al1–H6": 1.82}, "bader_charge_e": 1.2, "bader_charges_e": {"Al1": 1.66, "C2": -0.51, "H3": 0.05, "H4": 0.04, "H5": 0.04, "H6": -0.08}, "work_function_eV": {"clean": 4.87, "with_it": 4.56}, "d_band_centre_of_the_bonded_atoms_when_clean_eV": -1.45, "largest_move_of_a_slab_atom_Å": 0.08, "wavenumbers_cm-1": "1253i 63 99 159 183 221 249 382 455 762 810 1080 1262 1393 1433 2915 3010 3036", "structure_Å": "Al1 0.00 0.00 0.65; C2 -1.05 -0.07 2.52; H3 -2.04 -0.38 2.85; H4 -0.32 -0.76 2.98; H5 -0.88 0.97 2.85; H6 -1.74 -0.19 1.17; Ru(s) -0.29 1.37 -1.51; Ru(s) 0.01 -1.40 -1.51; Ru(s) -2.35 -0.25 -0.69; Ru(s) 1.98 1.58 -0.12; Ru(s) 2.27 -1.12 -0.13"}}, "run_times": ["a search for a fragment's poses with the learned potential PET-MAD (85 atoms): 259 s on 16 vCPUs (Intel Xeon).", "a search for a step's saddles with the learned potential PET-MAD (86 atoms): 1,896 s on 16 vCPUs (AMD EPYC).", "rev-vdW-DF2 search for a saddle and its ends in our DFT code, with the learned potential PET-MAD choosing the steps (86 atoms): 1,702 s on 16 vCPUs (AMD EPYC).", "rev-vdW-DF2 relaxation of a slab in our DFT code (80 atoms): 45 s on 16 vCPUs (AMD EPYC).", "rev-vdW-DF2 single point on a slab in our DFT code, with a search for lower electronic states, 3 runs (80 to 86 atoms): 31 to 407 s each on 16 vCPUs (AMD EPYC).", "r²SCAN+rVV10 single point on a slab in our DFT code, with a search for lower electronic states, 2 runs (80 to 86 atoms): 170 to 249 s each on 16 vCPUs (AMD EPYC).", "optB88-vdW single point on a slab in our DFT code, with a search for lower electronic states, 2 runs (80 to 86 atoms): 45 to 105 s each on 16 vCPUs (AMD EPYC).", "RPBE single point on a slab in our DFT code, with a search for lower electronic states, 2 runs (80 to 86 atoms): 39 to 77 s each on 16 vCPUs (AMD EPYC).", "searches for saddles and their ends with a learned potential, and not DFT (86 atoms): 8 s on one shared H100.", "rev-vdW-DF2 force constants of an adsorbate by finite differences in our DFT code (86 atoms): 893 s on 16 vCPUs (AMD EPYC)."]}